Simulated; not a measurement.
{"formula": "La6Ir3Ga", "space_group": "P2_1/m", "property": "Mössbauer parameters", "of": {"nucleus": "193Ir"}, "method": {"name": "r²SCAN", "program": "dft", "known_error": "These runs use's own PAW data, which differ from the ground state's."}, "notes": ["Spin–orbit coupling is left out, which can move the gradients at and beside Ir. In our tests it moved some heavy elements' by next to nothing, and Bi's in Bi₂Se₃ by over half.", "Where the asymmetry is near 1, the signs and Vzz's axis say little."], "values": {"sites": {"Ir1": {"isomer_shift_mm_per_s": 3.56, "quadrupole_splitting_mm_per_s": -1.8, "Vzz_1e21_V_per_m2": -11.7, "asymmetry": 0.06, "Vzz_axis": "at 73° to its shortest bond (to La)"}, "Ir2": {"isomer_shift_mm_per_s": 3.77, "quadrupole_splitting_mm_per_s": 1.72, "Vzz_1e21_V_per_m2": 9.74, "asymmetry": 0.96, "Vzz_axis": "along b"}, "Ir3": {"isomer_shift_mm_per_s": 3.22, "quadrupole_splitting_mm_per_s": -4.03, "Vzz_1e21_V_per_m2": -25.9, "asymmetry": 0.26, "Vzz_axis": "at 89° to its shortest bond (to La)"}}, "mean_isomer_shift_mm_per_s": 3.52}, "structure": {"cell": {"a": 12.019, "b": 4.241, "c": 12.396, "beta": 108.4}, "sites": [["La", "2e", 0.0376, 0.25, 0.3946], ["La", "2e", 0.1039, 0.25, 0.9421], ["La", "2e", 0.3692, 0.25, 0.5359], ["La", "2e", 0.5773, 0.25, 0.9112], ["La", "2e", 0.7103, 0.25, 0.2397], ["La", "2e", 0.7805, 0.25, 0.7394], ["Ir", "2e", 0.0524, 0.25, 0.1649], ["Ir", "2e", 0.341, 0.25, 0.9168], ["Ir", "2e", 0.8104, 0.25, 0.503], ["Ga", "2e", 0.4518, 0.25, 0.3014]], "relaxed_in": "r²SCAN", "starting_structure": "a calculated one from the Alexandria database"}, "ground_state": {"method": "r²SCAN", "program": "dft", "energy_above_hull_meV_per_atom": 25, "magnetic_order": "none"}, "notes_on_the_results": {"notes": ["The parameters are for atoms at rest. Velocities are for the γ ray of 73 keV. The splitting has the sign of eQVzz, for the ground level's tabulated quadrupole moment Q of +751 mb (Stone, IAEA, INDC(NDS)-0833, 2021). A site's number counts its element's sites in the structure's order.", "By Löwdin's projections in the DFT code, Ir1's d orbitals hold 8.17 electrons, and dxy + dx²−y² − (dxz + dyz)/2 − dz² is −0.04, with z along the axis of Vzz; Ir2's d orbitals hold 8.14 electrons, and dxy + dx²−y² − (dxz + dyz)/2 − dz² is +0.01, with z along the axis of Vzz; Ir3's d orbitals hold 8.12 electrons, and dxy + dx²−y² − (dxz + dyz)/2 − dz² is −0.01, with z along the axis of Vzz. These counts move charge from anions to cations, so they compare only between sites with like neighbours, and to about 0.03 electron. A positive imbalance makes Vzz more positive, but uneven p orbitals, which aren't counted, often outweigh it.", "The isomer shift is against Ir metal, from the density at the nucleus by a straight line that is fitted to the measured shifts of 7 sites. So few sites make the known error itself unsure, and five of them are complex ions, which we calculated in salts of our own choice."]}, "run_times": {"this_property": ["r²SCAN single point with electric field gradients (20 atoms, 360 k-points): 2.6 min on 16 vCPUs (Intel Xeon).", "r²SCAN single point with electric field gradients on a coarser k-mesh as a check (20 atoms, 144 k-points): 1.7 min on 4 vCPUs (Intel Xeon).", "r²SCAN single point (20 atoms, 144 k-points): 97 s on 16 vCPUs (Intel Xeon).", "Together these used 74 vCPU-minutes."]}}